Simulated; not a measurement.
{"formula": "Sc2B3C2", "space_group": "Cmmm", "property": "Bader charges", "method": {"name": "r²SCAN, with Bader's analysis of the density", "program": "our DFT code", "known_error": "In our tests on over 100 crystals, our DFT code's and VASP's mean charges of an element differed by 0.01 e in the median, and by about 0.3 e at most, in perchlorates, where our DFT code's match a calculation with all the electrons."}, "notes": ["Sites are numbered by element in the order of the structure's list, and are given only where an element's atoms differ by 0.05 e or more.", "A Bader charge is not an oxidation state: in a salt it's usually smaller, and in an alloy it also counts how the atoms share the space.", "Our own script averages the atoms' charges, and gives any maximum of the density on a bond between two like atoms of a non-metal or metalloid to those atoms.", "Electrons between the atoms, as in an electride, count as an atom's unless the density has a maximum there."], "structure": {"cell": {"a": 3.204, "b": 13.543, "c": 3.347}, "sites": [["Sc", "4i", 0, 0.1402, 0], ["B", "2c", 0.5, 0, 0.5], ["B", "4j", 0, 0.2819, 0.5], ["C", "4j", 0, 0.3949, 0.5]], "relaxed_in": "r²SCAN", "starting_structure": "a calculated one, made by putting other elements into a structure from the Materials Project or the Crystallography Open Database and relaxing it with the learned potential PET-OMat"}, "values": {"mean_charges_e": {"Sc": 1.67, "B": 0.68, "C": -2.69}, "charges_of_unlike_sites_e": {"B1": 1.82, "B2": 0.11}, "mean_basin_volumes_Å3": {"Sc": 9.9, "B": 6.8, "C": 16.2}}, "ground_state": {"method": "r²SCAN", "program": "our DFT code", "energy_above_hull_meV_per_atom": 44, "magnetic_order": "none"}, "run_times": {"this_property": ["Our DFT code, r²SCAN single point with Bader charges (7 atoms, 1,200 k-points): 15 s on 4 vCPUs (Intel Xeon)."]}}